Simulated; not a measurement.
{"series": "Core levels after a step on α-cristobalite SiO₂(101) with 4.9 single silanols per nm²: first M(NMe₂)₄ binds at O–H and loses NMe₂ as HNMe₂; and in this step H₂O replaces the grafted group's NMe₂ with OH, releasing HNMe₂", "what_changes": "the central atom M", "about": "These values are gathered from the members' own records, and the series may have further members that aren't given here. A pair of members is compared in the methods that have both. The methods disagree on it if two put it in opposite orders, each by more than any stated margin, and it's otherwise too close to tell if one is within that margin. Signs are counted likewise. A percentage is null where the mean size is within the margin. Agreement between methods doesn't show that they're right.", "quantities": [{"quantity": "O 1s binding energy from the clean face's vacuum level, in eV", "methods_and_checks": ["Plane-wave PAW DFT in VASP 6.6.1, as the difference of total energies with and without a core hole, corrected on a surface for the hole's periodic images. Each functional takes the same structure, which r²SCAN+rVV10 in our DFT code relaxed, mostly from a learned potential's proposal. Each element's binding energies are tied to one measured line, so the functionals' agreement on their size shows little, and it's their changes between members that test them. The runs have a frozen core, and on our test molecules r²SCAN's 2p shifts of Al, Si, P and S were on average 6 to 7% larger than all-electron PySCF's, by up to 0.6 eV, and some metals' were off by as large a share or more. A small shift whose initial- and final-state parts nearly cancel can be off by a larger one. A member with unlike atoms of an element gives the sort that its note names. Unless the quantity names an element, that atom can be of another element from one member to the next, as the one that binds comes first. Outside metals each face has its own zero, its vacuum level, so a change of binding energy between faces includes that of their potentials, and spectra wouldn't show it as it stands. Members can differ in their site and coverage, and their own records have the known errors."], "members": [{"member": "Mo", "note": "1s of O in C4H13MoN2O, bonded to H and Mo; its own record has a doubt; its sort is unchecked against measurements", "r²SCAN": 537.54, "HSE06": 537.53, "PBEsol": 537.59}, {"member": "Sn", "note": "1s of O in C4H13N2OSn, bonded to H and Sn; its sort is unchecked against measurements", "r²SCAN": 537.74, "HSE06": 537.75, "PBEsol": 537.72}, {"member": "V", "note": "1s of O in C4H13N2OV, bonded to H and V; its sort is unchecked against measurements", "r²SCAN": 537.82, "HSE06": 537.82, "PBEsol": 537.85}, {"member": "Zr", "note": "1s of O in C4H13N2OZr, bonded to H and Zr; its own record has a doubt; its sort is unchecked against measurements", "r²SCAN": 537.37, "HSE06": 537.37, "PBEsol": 537.42}], "agreement": {"margin": 0.1, "all methods": {"on_each_member's_sign": {"agree": 4, "disagree": 0}, "on_each_pair's_order": {"agree": 5, "disagree": 0, "too_close_to_tell": 1}}, "HSE06 against r²SCAN": {"on_each_member's_sign": {"agree": 4, "disagree": 0}, "on_each_pair's_order": {"agree": 5, "disagree": 0, "too_close_to_tell": 1}, "mean_difference": 0.0, "mean_absolute_difference_as_percent_of_the_mean_size": 0.0, "mean_absolute_difference_in_changes_between_members_as_percent_of_their_mean_size": 3.9}, "PBEsol against r²SCAN": {"on_each_member's_sign": {"agree": 4, "disagree": 0}, "on_each_pair's_order": {"agree": 5, "disagree": 0, "too_close_to_tell": 1}, "mean_difference": 0.0275, "mean_absolute_difference_as_percent_of_the_mean_size": 0.0, "mean_absolute_difference_in_changes_between_members_as_percent_of_their_mean_size": 14.8}}}, {"quantity": "N 1s binding energy from the clean face's vacuum level, in eV", "methods_and_checks": ["Plane-wave PAW DFT in VASP 6.6.1, as the difference of total energies with and without a core hole, corrected on a surface for the hole's periodic images. Each functional takes the same structure, which r²SCAN+rVV10 in our DFT code relaxed, mostly from a learned potential's proposal. Each element's binding energies are tied to one measured line, so the functionals' agreement on their size shows little, and it's their changes between members that test them. The runs have a frozen core, and on our test molecules r²SCAN's 2p shifts of Al, Si, P and S were on average 6 to 7% larger than all-electron PySCF's, by up to 0.6 eV, and some metals' were off by as large a share or more. A small shift whose initial- and final-state parts nearly cancel can be off by a larger one. A member with unlike atoms of an element gives the sort that its note names. Unless the quantity names an element, that atom can be of another element from one member to the next, as the one that binds comes first. Outside metals each face has its own zero, its vacuum level, so a change of binding energy between faces includes that of their potentials, and spectra wouldn't show it as it stands. Members can differ in their site and coverage, and their own records have the known errors."], "members": [{"member": "Mo", "note": "1s of N in C4H13MoN2O, bonded to 2 C and Mo; its own record has a doubt; its sort is unchecked against measurements", "r²SCAN": 403.83, "HSE06": 403.89, "PBEsol": 404.01}, {"member": "Sn", "note": "1s of N in C4H13N2OSn, bonded to 2 C and Sn; its sort is unchecked against measurements", "r²SCAN": 404.17, "HSE06": 404.27, "PBEsol": 404.32}, {"member": "V", "note": "1s of N in C4H13N2OV, bonded to 2 C and V; its sort is unchecked against measurements", "r²SCAN": 404.08, "HSE06": 404.12, "PBEsol": 404.23}, {"member": "Zr", "note": "1s of N in C4H13N2OZr, bonded to 2 C and Zr; its own record has a doubt; its sort is unchecked against measurements", "r²SCAN": 403.42, "HSE06": 403.48, "PBEsol": 403.59}], "agreement": {"margin": 0.1, "all methods": {"on_each_member's_sign": {"agree": 4, "disagree": 0}, "on_each_pair's_order": {"agree": 5, "disagree": 0, "too_close_to_tell": 1}}, "HSE06 against r²SCAN": {"on_each_member's_sign": {"agree": 4, "disagree": 0}, "on_each_pair's_order": {"agree": 5, "disagree": 0, "too_close_to_tell": 1}, "mean_difference": 0.065, "mean_absolute_difference_as_percent_of_the_mean_size": 0.0, "mean_absolute_difference_in_changes_between_members_as_percent_of_their_mean_size": 7.2}, "PBEsol against r²SCAN": {"on_each_member's_sign": {"agree": 4, "disagree": 0}, "on_each_pair's_order": {"agree": 5, "disagree": 0, "too_close_to_tell": 1}, "mean_difference": 0.162, "mean_absolute_difference_as_percent_of_the_mean_size": 0.0, "mean_absolute_difference_in_changes_between_members_as_percent_of_their_mean_size": 4.4}}}, {"quantity": "C 1s binding energy from the clean face's vacuum level, in eV", "methods_and_checks": ["Plane-wave PAW DFT in VASP 6.6.1, as the difference of total energies with and without a core hole, corrected on a surface for the hole's periodic images. Each functional takes the same structure, which r²SCAN+rVV10 in our DFT code relaxed, mostly from a learned potential's proposal. Each element's binding energies are tied to one measured line, so the functionals' agreement on their size shows little, and it's their changes between members that test them. The runs have a frozen core, and on our test molecules r²SCAN's 2p shifts of Al, Si, P and S were on average 6 to 7% larger than all-electron PySCF's, by up to 0.6 eV, and some metals' were off by as large a share or more. A small shift whose initial- and final-state parts nearly cancel can be off by a larger one. A member with unlike atoms of an element gives the sort that its note names. Unless the quantity names an element, that atom can be of another element from one member to the next, as the one that binds comes first. Outside metals each face has its own zero, its vacuum level, so a change of binding energy between faces includes that of their potentials, and spectra wouldn't show it as it stands. Members can differ in their site and coverage, and their own records have the known errors."], "members": [{"member": "Mo", "note": "1s of C in C4H13MoN2O, bonded to 3 H and N; its own record has a doubt; its sort is unchecked against measurements", "r²SCAN": 291.0, "HSE06": 291.06, "PBEsol": 290.96}, {"member": "Sn", "note": "1s of C in C4H13N2OSn, bonded to 3 H and N; its sort is unchecked against measurements", "r²SCAN": 291.22, "HSE06": 291.26, "PBEsol": 291.18}, {"member": "V", "note": "1s of C in C4H13N2OV, bonded to 3 H and N; its sort is unchecked against measurements", "r²SCAN": 291.25, "HSE06": 291.29, "PBEsol": 291.18}, {"member": "Zr", "note": "1s of C in C4H13N2OZr, bonded to 3 H and N; the mean of 3 at 291.04 and 1 at 291.64 in r²SCAN; its own record has a doubt; its sort is unchecked against measurements", "r²SCAN": 291.19, "HSE06": 291.21, "PBEsol": 291.16}], "agreement": {"margin": 0.1, "all methods": {"on_each_member's_sign": {"agree": 4, "disagree": 0}, "on_each_pair's_order": {"agree": 3, "disagree": 0, "too_close_to_tell": 3}}, "HSE06 against r²SCAN": {"on_each_member's_sign": {"agree": 4, "disagree": 0}, "on_each_pair's_order": {"agree": 3, "disagree": 0, "too_close_to_tell": 3}, "mean_difference": 0.04, "mean_absolute_difference_as_percent_of_the_mean_size": 0.0, "mean_absolute_difference_in_changes_between_members_as_percent_of_their_mean_size": 15.4}, "PBEsol against r²SCAN": {"on_each_member's_sign": {"agree": 4, "disagree": 0}, "on_each_pair's_order": {"agree": 3, "disagree": 0, "too_close_to_tell": 3}, "mean_difference": -0.045, "mean_absolute_difference_as_percent_of_the_mean_size": 0.0, "mean_absolute_difference_in_changes_between_members_as_percent_of_their_mean_size": 15.4}}}, {"quantity": "shift from the substrate's own line, of a surface atom that the species has changed, in eV", "methods_and_checks": ["Plane-wave PAW DFT in VASP 6.6.1, as the difference of total energies with and without a core hole, corrected on a surface for the hole's periodic images. Each functional takes the same structure, which r²SCAN+rVV10 in our DFT code relaxed, mostly from a learned potential's proposal. Each element's binding energies are tied to one measured line, so the functionals' agreement on their size shows little, and it's their changes between members that test them. The runs have a frozen core, and on our test molecules r²SCAN's 2p shifts of Al, Si, P and S were on average 6 to 7% larger than all-electron PySCF's, by up to 0.6 eV, and some metals' were off by as large a share or more. A small shift whose initial- and final-state parts nearly cancel can be off by a larger one. A member with unlike atoms of an element gives the sort that its note names. Unless the quantity names an element, that atom can be of another element from one member to the next, as the one that binds comes first. Outside metals each face has its own zero, its vacuum level, so a change of binding energy between faces includes that of their potentials, and spectra wouldn't show it as it stands. Members can differ in their site and coverage, and their own records have the known errors."], "members": [{"member": "Mo", "note": "1s of surface O bonded to Si, and to Mo of the species; its own record has a doubt; its sort is unchecked against measurements", "r²SCAN": -1.35, "HSE06": -1.34, "PBEsol": -1.26}, {"member": "Sn", "note": "1s of surface O bonded to Si, and to Sn of the species; its sort is unchecked against measurements", "r²SCAN": -1.03, "HSE06": -1.03, "PBEsol": -1.01}, {"member": "V", "note": "1s of surface O bonded to Si, and to V of the species; its sort is unchecked against measurements", "r²SCAN": -1.3, "HSE06": -1.29, "PBEsol": -1.23}, {"member": "Zr", "note": "1s of surface O bonded to Si, and to Zr of the species; its own record has a doubt; its sort is unchecked against measurements", "r²SCAN": -1.15, "HSE06": -1.15, "PBEsol": -1.08}], "agreement": {"margin": 0.1, "all methods": {"on_each_member's_sign": {"agree": 4, "disagree": 0}, "on_each_pair's_order": {"agree": 4, "disagree": 0, "too_close_to_tell": 2}}, "HSE06 against r²SCAN": {"on_each_member's_sign": {"agree": 4, "disagree": 0}, "on_each_pair's_order": {"agree": 5, "disagree": 0, "too_close_to_tell": 1}, "mean_difference": 0.005, "mean_absolute_difference_as_percent_of_the_mean_size": 0.4, "mean_absolute_difference_in_changes_between_members_as_percent_of_their_mean_size": 3.6}, "PBEsol against r²SCAN": {"on_each_member's_sign": {"agree": 4, "disagree": 0}, "on_each_pair's_order": {"agree": 4, "disagree": 0, "too_close_to_tell": 2}, "mean_difference": 0.0625, "mean_absolute_difference_as_percent_of_the_mean_size": 5.2, "mean_absolute_difference_in_changes_between_members_as_percent_of_their_mean_size": 18.9}}}]}